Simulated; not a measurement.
{"formula": "BiNiTe", "space_group": "Pmn2_1", "property": "Bader charges", "method": {"name": "r²SCAN, with Bader's analysis of the density", "program": "our DFT code", "known_error": "In our tests on over 100 crystals, our DFT code's and VASP's mean charges of an element differed by 0.01 e in the median, and by about 0.3 e at most, in perchlorates, where our DFT code's match a calculation with all the electrons."}, "notes": ["A Bader charge is not an oxidation state: in a salt it's usually smaller, and in an alloy it also counts how the atoms share the space.", "Our own script averages the atoms' charges, and gives any maximum of the density on a bond between two like atoms of a non-metal or metalloid to those atoms.", "Electrons between the atoms, as in an electride, count as an atom's unless the density has a maximum there.", "The values leave out spin–orbit coupling."], "structure": {"cell": {"a": 4.006, "b": 5.421, "c": 6.447}, "sites": [["Bi", "2a", 0, 0.0197, 0], ["Ni", "2a", 0, 0.2691, 0.3599], ["Te", "2a", 0, 0.4711, 0.7211]], "relaxed_in": "r²SCAN", "starting_structure": "a calculated one from the Open Quantum Materials Database"}, "values": {"mean_charges_e": {"Bi": 0.34, "Ni": -0.07, "Te": -0.27}, "mean_basin_volumes_Å3": {"Bi": 27.2, "Ni": 14.0, "Te": 28.9}}, "ground_state": {"method": "r²SCAN", "program": "our DFT code", "energy_above_hull_meV_per_atom": 0, "magnetic_order": "none"}, "notes_on_the_results": {"notes": ["The remaining notes are on the crystal's structure and ground state.", "An estimate puts this formula's other structure higher. It rests on a stored DFT result in our DFT code's r²SCAN+rVV10, shifted by a fit to the scale of our DFT code's r²SCAN. Only the shift depends on a structure that a learned potential relaxed."]}, "run_times": {"this_property": ["Our DFT code, r²SCAN single point with Bader charges (6 atoms, 630 k-points): 36 s on 4 vCPUs (AMD EPYC)."]}}